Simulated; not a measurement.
{"material": "amorphous Sc₀.₇Sn₀.₃O₁.₄₁N₀.₁₆ on 4H-SiC", "family": "amorphous insulators on GaN and silicon carbide", "design": {"channel": "4H-SiC", "host": "Sc", "guest": "Sn", "share": 0.3, "nitrogen": 0.1}, "what": "one periodic stack of amorphous Sc₀.₇Sn₀.₃O₁.₄₁N₀.₁₆ and 4H-SiC(0001), with two interfaces", "formula": "Sc28Sn12C120H24N8O66Si120", "method": "Quenched from the melt with the learned potential PET-MAD, and partly relaxed in r²SCAN with the channel's inner planes held. The barriers use this stack's line-up, HSE06 edges for the channel, and dielectric-dependent PBE0 edges for the vibrating glass. The channel is two mirrored halves, whose backs are capped with hydrogen and face each other across a gap.", "check_against_measurements": {"summary": "Barriers for holes were compared with 18 photoemission values from three groups, mostly of simple oxides on GaN. A change of insulator within one group's values was 0.63 eV off, against 1.03 eV for predicting no change, but among the metal oxides alone it was hardly better than predicting no change. Barriers for electrons failed the same check (1.6 eV off, no better than no change), and oxynitrides, the interface's own dipole and the other properties are unchecked.", "properties": {"barrier for holes": {"bar": "missed, with an error in a change of 0.63 eV, where 0.5 was allowed and predicting no change gives 1.03", "least_change_taken_as_resolved": "0.65 eV"}}, "failed": {"barrier for electrons": "an error in a change of 1.63 eV, against a bar of 0.50 and 1.60 for predicting no change"}}, "known_limit": "Against 12 measured cases on GaN and SiC, ten of this method's conduction edges were within about 0.8 eV, as often high as low. MgO's was about 3 eV too low, and that of an oxide of Al and Ti 1.5 eV too high. So a change in the barrier for electrons between insulators was no better than predicting none.", "caveats": ["By our own rule, a cell is partly crystallised if its cations' strongest Bragg peak is over half a perfect crystal's. Glassy ones have 0.15 to 0.4 of it, and some lie between.", "The hybrid's gaps of these glasses can miss those of real films by about 2 eV either way. Silica's is 9.9 eV against a measured 8.9 (Afanas'ev and Stesmans, 2000), and MgO's barriers on GaN are 2.3 eV for holes and 0.1 for electrons, against a measured 1.2 and 2.8 (Supardan and colleagues, 2019)."], "quench_ps": 13.8, "partly_crystallised": false, "strongest_bragg_peak_of_the_cations": 0.352, "barriers_ev": {"electrons": null, "holes": null}, "r2scan_gap_at_one_k_point_ev": 0.043, "largest_force_left_ev_angstrom": 0.301, "structure_from_learned_potential": {"lattice_angstrom": [[9.228, 5.328, 0.0], [-9.228, 5.328, 0.0], [0.0, 0.0, 45.466]], "sites_fractional": [["Si", 0.9983, 0.5037, 0.6046], ["Si", 0.1684, 0.8372, 0.6028], ["Si", 0.0038, 0.0074, 0.6028], ["Si", 0.1693, 0.3382, 0.6032], ["Si", 0.3361, 0.6701, 0.6028], ["Si", 0.3371, 0.1722, 0.6024], ["Si", 0.5027, 0.5059, 0.6037], ["Si", 0.6691, 0.8412, 0.6034], ["Si", 0.5045, 0.0057, 0.6026], ["Si", 0.6684, 0.3396, 0.6038], ["Si", 0.8351, 0.6749, 0.6034], ["Si", 0.8376, 0.1744, 0.6039], ["C", 0.1658, 0.6672, 0.5891], ["C", 0.3374, 0.0046, 0.5884], ["C", 0.1706, 0.1721, 0.5882], ["C", 0.3359, 0.5034, 0.5887], ["C", 0.5032, 0.839, 0.5884], ["C", 0.5034, 0.3389, 0.5889], ["C", 0.6685, 0.6738, 0.5891], ["C", 0.8355, 0.007, 0.5892], ["C", 0.6706, 0.1733, 0.5893], ["C", 0.8339, 0.5054, 0.5894], ["C", 0.0013, 0.8384, 0.5884], ["C", 0.001, 0.3389, 0.5894], ["Si", 0.1659, 0.666, 0.548], ["Si", 0.334, 0.0006, 0.5475], ["Si", 0.1674, 0.1675, 0.5475], ["Si", 0.3338, 0.5003, 0.5478], ["Si", 0.5006, 0.8343, 0.5475], ["Si", 0.5007, 0.3344, 0.5478], ["Si", 0.6669, 0.668, 0.5479], ["Si", 0.8335, 0.0012, 0.5479], ["Si", 0.6674, 0.1678, 0.5479], ["Si", 0.8335, 0.5009, 0.548], ["Si", 1.0, 0.834, 0.5477], ["Si", 0.9999, 0.3344, 0.548], ["C", 0.1667, 0.5, 0.5336], ["C", 0.3333, 0.8333, 0.5336], ["C", 0.1667, 1.0, 0.5336], ["C", 0.3333, 0.3333, 0.5336], ["C", 0.5, 0.6667, 0.5336], ["C", 0.5, 0.1667, 0.5336], ["C", 0.6667, 0.5, 0.5336], ["C", 0.8333, 0.8333, 0.5336], ["C", 0.6667, 1.0, 0.5336], ["C", 0.8333, 0.3333, 0.5336], ["C", 0.0, 0.6667, 0.5336], ["C", 0.0, 0.1667, 0.5336], ["Si", 0.1667, 0.5, 0.492], ["Si", 0.3333, 0.8333, 0.492], ["Si", 0.1667, 1.0, 0.492], ["Si", 0.3333, 0.3333, 0.492], ["Si", 0.5, 0.6667, 0.492], ["Si", 0.5, 0.1667, 0.492], ["Si", 0.6667, 0.5, 0.492], ["Si", 0.8333, 0.8333, 0.492], ["Si", 0.6667, 1.0, 0.492], ["Si", 0.8333, 0.3333, 0.492], ["Si", 0.0, 0.6667, 0.492], ["Si", 0.0, 0.1667, 0.492], ["C", 0.1667, 0.6667, 0.4781], ["C", 0.3333, 0.0, 0.4781], ["C", 0.1667, 0.1667, 0.4781], ["C", 0.3333, 0.5, 0.4781], ["C", 0.5, 0.8333, 0.4781], ["C", 0.5, 0.3333, 0.4781], ["C", 0.6667, 0.6667, 0.4781], ["C", 0.8333, 0.0, 0.4781], ["C", 0.6667, 0.1667, 0.4781], ["C", 0.8333, 0.5, 0.4781], ["C", 0.0, 0.8333, 0.4781], ["C", 0.0, 0.3333, 0.4781], ["Si", 0.1667, 0.6667, 0.4366], ["Si", 0.3333, 0.0, 0.4366], ["Si", 0.1667, 0.1667, 0.4366], ["Si", 0.3333, 0.5, 0.4366], ["Si", 0.5, 0.8333, 0.4366], ["Si", 0.5, 0.3333, 0.4366], ["Si", 0.6667, 0.6667, 0.4366], ["Si", 0.8333, 0.0, 0.4366], ["Si", 0.6667, 0.1667, 0.4366], ["Si", 0.8333, 0.5, 0.4366], ["Si", 0.0, 0.8333, 0.4366], ["Si", 0.0, 0.3333, 0.4366], ["C", 1.0, 0.5, 0.4229], ["C", 0.1667, 0.8333, 0.4229], ["C", 0.0, 0.0, 0.4229], ["C", 0.1667, 0.3333, 0.4229], ["C", 0.3333, 0.6667, 0.4229], ["C", 0.3333, 0.1667, 0.4229], ["C", 0.5, 0.5, 0.4229], ["C", 0.6667, 0.8333, 0.4229], ["C", 0.5, 1.0, 0.4229], ["C", 0.6667, 0.3333, 0.4229], ["C", 0.8333, 0.6667, 0.4229], ["C", 0.8333, 0.1667, 0.4229], ["Si", 1.0, 0.5, 0.3812], ["Si", 0.1667, 0.8333, 0.3812], ["Si", 0.0, 0.0, 0.3812], ["Si", 0.1667, 0.3333, 0.3812], ["Si", 0.3333, 0.6667, 0.3812], ["Si", 0.3333, 0.1667, 0.3812], ["Si", 0.5, 0.5, 0.3812], ["Si", 0.6667, 0.8333, 0.3812], ["Si", 0.5, 1.0, 0.3812], ["Si", 0.6667, 0.3333, 0.3812], ["Si", 0.8333, 0.6667, 0.3812], ["Si", 0.8333, 0.1667, 0.3812], ["C", 0.1667, 0.6667, 0.3674], ["C", 0.3333, 0.0, 0.3674], ["C", 0.1667, 0.1667, 0.3674], ["C", 0.3333, 0.5, 0.3674], ["C", 0.5, 0.8333, 0.3674], ["C", 0.5, 0.3333, 0.3674], ["C", 0.6667, 0.6667, 0.3674], ["C", 0.8333, 0.0, 0.3674], ["C", 0.6667, 0.1667, 0.3674], ["C", 0.8333, 0.5, 0.3674], ["C", 0.0, 0.8333, 0.3674], ["C", 0.0, 0.3333, 0.3674], ["H", 0.1667, 0.6667, 0.3438], ["H", 0.3333, 0.0, 0.3438], ["H", 0.1667, 0.1667, 0.3438], ["H", 0.3333, 0.5, 0.3438], ["H", 0.5, 0.8333, 0.3438], ["H", 0.5, 0.3333, 0.3438], ["H", 0.6667, 0.6667, 0.3438], ["H", 0.8333, 0.0, 0.3438], ["H", 0.6667, 0.1667, 0.3438], ["H", 0.8333, 0.5, 0.3438], ["H", 0.0, 0.8333, 0.3438], ["H", 0.0, 0.3333, 0.3438], ["Si", 0.9953, 0.4972, 0.998], ["Si", 0.1603, 0.8282, 0.0005], ["Si", 0.9936, 0.9948, 0.0016], ["Si", 0.1626, 0.3285, 0.9999], ["Si", 0.3292, 0.6613, 0.0002], ["Si", 0.3257, 0.1589, 0.9965], ["Si", 0.4923, 0.4955, 0.9998], ["Si", 0.6623, 0.8256, 0.0005], ["Si", 0.4977, 0.9937, 0.9988], ["Si", 0.6654, 0.3288, 0.9989], ["Si", 0.8264, 0.6612, 0.9991], ["Si", 0.831, 0.1643, 0.0002], ["C", 0.162, 0.6622, 0.0132], ["C", 0.3294, 0.9961, 0.0128], ["C", 0.1639, 0.1615, 0.0133], ["C", 0.3283, 0.4959, 0.0145], ["C", 0.4964, 0.8279, 0.0137], ["C", 0.4947, 0.3267, 0.0114], ["C", 0.662, 0.6601, 0.0142], ["C", 0.828, 0.9962, 0.0143], ["C", 0.6634, 0.1628, 0.0136], ["C", 0.8299, 0.4966, 0.013], ["C", 0.9938, 0.8274, 0.0139], ["C", 0.9969, 0.3323, 0.0133], ["Si", 0.1657, 0.6656, 0.0551], ["Si", 0.3328, 0.9999, 0.0547], ["Si", 0.1672, 0.166, 0.055], ["Si", 0.3326, 0.4996, 0.0555], ["Si", 0.4993, 0.8325, 0.0552], ["Si", 0.4986, 0.3314, 0.0543], ["Si", 0.6659, 0.6653, 0.0554], ["Si", 0.8322, 0.9995, 0.0556], ["Si", 0.666, 0.1661, 0.055], ["Si", 0.8328, 0.4993, 0.0548], ["Si", 0.9988, 0.832, 0.0554], ["Si", 0.9995, 0.3338, 0.055], ["C", 0.1667, 0.5, 0.0691], ["C", 0.3333, 0.8333, 0.0691], ["C", 0.1667, 1.0, 0.0691], ["C", 0.3333, 0.3333, 0.0691], ["C", 0.5, 0.6667, 0.0691], ["C", 0.5, 0.1667, 0.0691], ["C", 0.6667, 0.5, 0.0691], ["C", 0.8333, 0.8333, 0.0691], ["C", 0.6667, 1.0, 0.0691], ["C", 0.8333, 0.3333, 0.0691], ["C", 0.0, 0.6667, 0.0691], ["C", 0.0, 0.1667, 0.0691], ["Si", 0.1667, 0.5, 0.1108], ["Si", 0.3333, 0.8333, 0.1108], ["Si", 0.1667, 1.0, 0.1108], ["Si", 0.3333, 0.3333, 0.1108], ["Si", 0.5, 0.6667, 0.1108], ["Si", 0.5, 0.1667, 0.1108], ["Si", 0.6667, 0.5, 0.1108], ["Si", 0.8333, 0.8333, 0.1108], ["Si", 0.6667, 1.0, 0.1108], ["Si", 0.8333, 0.3333, 0.1108], ["Si", 0.0, 0.6667, 0.1108], ["Si", 0.0, 0.1667, 0.1108], ["C", 0.1667, 0.6667, 0.1246], ["C", 0.3333, 0.0, 0.1246], ["C", 0.1667, 0.1667, 0.1246], ["C", 0.3333, 0.5, 0.1246], ["C", 0.5, 0.8333, 0.1246], ["C", 0.5, 0.3333, 0.1246], ["C", 0.6667, 0.6667, 0.1246], ["C", 0.8333, 0.0, 0.1246], ["C", 0.6667, 0.1667, 0.1246], ["C", 0.8333, 0.5, 0.1246], ["C", 0.0, 0.8333, 0.1246], ["C", 0.0, 0.3333, 0.1246], ["Si", 0.1667, 0.6667, 0.1661], ["Si", 0.3333, 0.0, 0.1661], ["Si", 0.1667, 0.1667, 0.1661], ["Si", 0.3333, 0.5, 0.1661], ["Si", 0.5, 0.8333, 0.1661], ["Si", 0.5, 0.3333, 0.1661], ["Si", 0.6667, 0.6667, 0.1661], ["Si", 0.8333, 0.0, 0.1661], ["Si", 0.6667, 0.1667, 0.1661], ["Si", 0.8333, 0.5, 0.1661], ["Si", 0.0, 0.8333, 0.1661], ["Si", 0.0, 0.3333, 0.1661], ["C", 1.0, 0.5, 0.1799], ["C", 0.1667, 0.8333, 0.1799], ["C", 0.0, 0.0, 0.1799], ["C", 0.1667, 0.3333, 0.1799], ["C", 0.3333, 0.6667, 0.1799], ["C", 0.3333, 0.1667, 0.1799], ["C", 0.5, 0.5, 0.1799], ["C", 0.6667, 0.8333, 0.1799], ["C", 0.5, 1.0, 0.1799], ["C", 0.6667, 0.3333, 0.1799], ["C", 0.8333, 0.6667, 0.1799], ["C", 0.8333, 0.1667, 0.1799], ["Si", 1.0, 0.5, 0.2215], ["Si", 0.1667, 0.8333, 0.2215], ["Si", 0.0, 0.0, 0.2215], ["Si", 0.1667, 0.3333, 0.2215], ["Si", 0.3333, 0.6667, 0.2215], ["Si", 0.3333, 0.1667, 0.2215], ["Si", 0.5, 0.5, 0.2215], ["Si", 0.6667, 0.8333, 0.2215], ["Si", 0.5, 1.0, 0.2215], ["Si", 0.6667, 0.3333, 0.2215], ["Si", 0.8333, 0.6667, 0.2215], ["Si", 0.8333, 0.1667, 0.2215], ["C", 0.1667, 0.6667, 0.2354], ["C", 0.3333, 0.0, 0.2354], ["C", 0.1667, 0.1667, 0.2354], ["C", 0.3333, 0.5, 0.2354], ["C", 0.5, 0.8333, 0.2354], ["C", 0.5, 0.3333, 0.2354], ["C", 0.6667, 0.6667, 0.2354], ["C", 0.8333, 0.0, 0.2354], ["C", 0.6667, 0.1667, 0.2354], ["C", 0.8333, 0.5, 0.2354], ["C", 0.0, 0.8333, 0.2354], ["C", 0.0, 0.3333, 0.2354], ["H", 0.1667, 0.6667, 0.2589], ["H", 0.3333, 0.0, 0.2589], ["H", 0.1667, 0.1667, 0.2589], ["H", 0.3333, 0.5, 0.2589], ["H", 0.5, 0.8333, 0.2589], ["H", 0.5, 0.3333, 0.2589], ["H", 0.6667, 0.6667, 0.2589], ["H", 0.8333, 0.0, 0.2589], ["H", 0.6667, 0.1667, 0.2589], ["H", 0.8333, 0.5, 0.2589], ["H", 0.0, 0.8333, 0.2589], ["H", 0.0, 0.3333, 0.2589], ["O", 0.476, 0.8601, 0.8623], ["Sc", 0.9986, 0.1808, 0.8872], ["Sn", 0.2941, 0.5351, 0.7814], ["O", 0.2443, 0.4307, 0.6995], ["Sc", 0.8654, 0.3206, 0.9314], ["O", 0.1227, 0.6774, 0.8502], ["O", 0.4811, 0.503, 0.9642], ["Sc", 0.4649, 0.1763, 0.8266], ["O", 0.3491, 0.6832, 0.6374], ["O", 0.5534, 0.246, 0.7855], ["O", 0.2738, 0.1591, 0.8085], ["O", 0.4818, 0.2954, 0.7094], ["Sc", 0.5648, 0.2154, 0.739], ["O", 0.1467, 0.8194, 0.964], ["Sn", 0.6538, 0.6644, 0.6681], ["N", 0.3113, 0.8587, 0.7898], ["O", 0.0985, 0.4494, 0.7568], ["Sc", 0.8189, 0.8227, 0.8823], ["O", 0.9359, 0.83, 0.8405], ["O", 0.1612, 0.3377, 0.638], ["O", 0.8068, 0.9983, 0.8562], ["O", 0.1666, 0.3276, 0.9647], ["Sc", 0.3021, 0.3032, 0.7186], ["Sn", 0.4701, 0.6874, 0.8808], ["O", 0.2918, 0.0006, 0.8478], ["N", 0.4506, 0.5161, 0.9067], ["Sn", 0.175, 0.5594, 0.718], ["Sc", 0.1309, 0.0475, 0.8399], ["O", 0.6651, 0.3352, 0.64], ["O", 0.3, 0.5235, 0.8565], ["O", 0.8664, 0.0472, 0.6907], ["Sc", 0.8076, 0.9885, 0.9389], ["O", 0.3359, 0.0064, 0.6854], ["O", 0.1001, 0.6974, 0.7373], ["O", 0.4381, 0.9944, 0.7396], ["N", 0.6648, 0.1821, 0.6922], ["Sn", 0.5471, 0.8747, 0.7378], ["O", 0.364, 0.6684, 0.7426], ["O", 0.293, 0.3528, 0.7617], ["O", 0.135, 0.8317, 0.9111], ["O", 0.9765, 0.5004, 0.6408], ["Sc", 0.0589, 0.2524, 0.6744], ["O", 0.6523, 0.2602, 0.9063], ["O", 0.1827, 0.6884, 0.6863], ["O", 0.834, 0.6803, 0.6392], ["O", 0.635, 0.6941, 0.8541], ["O", 0.8505, 0.7808, 0.7386], ["Sc", 0.9587, 0.6483, 0.9317], ["Sc", 0.3656, 0.3836, 0.8697], ["O", 0.0461, 0.8642, 0.6935], ["Sc", 0.7127, 0.4367, 0.8799], ["N", 0.4953, 0.9829, 0.9615], ["Sc", 0.9611, 0.9693, 0.7195], ["Sc", 0.9124, 0.2795, 0.7462], ["O", 0.0137, 0.0222, 0.6377], ["O", 0.9845, 0.5003, 0.9614], ["O", 0.9237, 0.4914, 0.9021], ["Sn", 0.1301, 0.0003, 0.9352], ["Sc", 0.3179, 0.8188, 0.9389], ["O", 0.8402, 0.1837, 0.6406], ["Sc", 0.7598, 0.3767, 0.7935], ["Sc", 0.2264, 0.9074, 0.7238], ["N", 0.3203, 0.1496, 0.9563], ["Sc", 0.3461, 0.8307, 0.6628], ["O", 0.8472, 0.2526, 0.7888], ["Sc", 0.4944, 0.1958, 0.6711], ["Sc", 0.2817, 0.8545, 0.8747], ["O", 0.8456, 0.5454, 0.6936], ["Sc", 0.6265, 0.0592, 0.8796], ["Sn", 0.9594, 0.6634, 0.8277], ["O", 0.7825, 0.634, 0.9038], ["O", 0.6698, 0.8161, 0.9647], ["Sn", 0.6905, 0.0201, 0.6701], ["O", 0.3457, 0.1732, 0.638], ["N", 0.2048, 0.8501, 0.7888], ["O", 0.8044, 0.1313, 0.9079], ["O", 0.6523, 0.1571, 0.841], ["O", 0.6755, 0.8521, 0.6396], ["O", 0.514, 0.5114, 0.6389], ["Sc", 0.0068, 0.6951, 0.6671], ["O", 0.6744, 0.3232, 0.9624], ["O", 0.001, 0.0966, 0.8108], ["Sn", 0.8242, 0.3693, 0.6734], ["O", 0.5157, 0.3369, 0.856], ["O", 0.8924, 0.6023, 0.7873], ["O", 0.0918, 0.3676, 0.9106], ["O", 0.2844, 0.6763, 0.9042], ["Sn", 0.5064, 0.1537, 0.9392], ["Sc", 0.1666, 0.0149, 0.662], ["N", 0.9707, 0.9903, 0.9087], ["O", 0.9823, 0.9886, 0.9656], ["O", 0.1833, 0.1966, 0.87], ["O", 0.9841, 0.1373, 0.7479], ["O", 0.4283, 0.9939, 0.9059], ["O", 0.6607, 0.8188, 0.9087], ["O", 0.7748, 0.3793, 0.7474], ["O", 0.8187, 0.6564, 0.9626], ["O", 0.5201, 0.8573, 0.6911], ["O", 0.3221, 0.6577, 0.9637], ["Sc", 0.1098, 0.5032, 0.8757], ["O", 0.5174, 0.0121, 0.6388], ["Sn", 0.7304, 0.8379, 0.8203], ["Sc", 0.8581, 0.1719, 0.827], ["Sc", 0.2822, 0.4807, 0.9368], ["O", 0.1783, 0.0488, 0.7445], ["O", 0.8373, 0.1657, 0.9642], ["O", 0.1558, 0.1539, 0.6921], ["Sn", 0.14, 0.1561, 0.7767], ["Sc", 0.8881, 0.6216, 0.7392], ["N", 0.17, 0.8405, 0.6391], ["Sc", 0.6336, 0.6382, 0.936], ["O", 0.8025, 0.4718, 0.8397], ["O", 0.9865, 0.3142, 0.8548], ["O", 0.9797, 0.3689, 0.7003]]}, "structure_after_r2scan": {"lattice_angstrom": [[9.228, 5.328, 0.0], [-9.228, 5.328, 0.0], [0.0, 0.0, 45.466]], "sites_fractional": [["Si", 0.9999, 0.5027, 0.6046], ["Si", 0.1708, 0.8374, 0.6031], ["Si", 0.0059, 0.0074, 0.6037], ["Si", 0.1703, 0.3372, 0.6036], ["Si", 0.337, 0.6695, 0.6029], ["Si", 0.338, 0.1714, 0.6029], ["Si", 0.5032, 0.5046, 0.6038], ["Si", 0.6703, 0.8399, 0.6034], ["Si", 0.5057, 0.0052, 0.6028], ["Si", 0.6696, 0.3382, 0.604], ["Si", 0.8358, 0.673, 0.6035], ["Si", 0.8389, 0.1734, 0.604], ["C", 0.1658, 0.6658, 0.5891], ["C", 0.3377, 0.0034, 0.5887], ["C", 0.1708, 0.1704, 0.5886], ["C", 0.3355, 0.5017, 0.5889], ["C", 0.5032, 0.8373, 0.5887], ["C", 0.5034, 0.337, 0.5893], ["C", 0.6685, 0.6718, 0.5893], ["C", 0.8363, 0.0052, 0.5897], ["C", 0.6711, 0.1715, 0.5895], ["C", 0.8342, 0.5037, 0.5897], ["C", 0.0009, 0.837, 0.5889], ["C", 0.0017, 0.3376, 0.5896], ["Si", 0.1664, 0.6664, 0.5478], ["Si", 0.3345, 0.0008, 0.5476], ["Si", 0.1679, 0.1677, 0.5477], ["Si", 0.3341, 0.5004, 0.5478], ["Si", 0.501, 0.8344, 0.5476], ["Si", 0.5009, 0.3343, 0.5478], ["Si", 0.6673, 0.668, 0.5479], ["Si", 0.8343, 0.0014, 0.5479], ["Si", 0.6679, 0.1679, 0.5479], ["Si", 0.8338, 0.5009, 0.548], ["Si", 0.0007, 0.8343, 0.5477], ["Si", 0.0005, 0.3345, 0.548], ["C", 0.1667, 0.5, 0.5336], ["C", 0.3333, 0.8333, 0.5336], ["C", 0.1667, 1.0, 0.5336], ["C", 0.3333, 0.3333, 0.5336], ["C", 0.5, 0.6667, 0.5336], ["C", 0.5, 0.1667, 0.5336], ["C", 0.6667, 0.5, 0.5336], ["C", 0.8333, 0.8333, 0.5336], ["C", 0.6667, 1.0, 0.5336], ["C", 0.8333, 0.3333, 0.5336], ["C", 0.0, 0.6667, 0.5336], ["C", 0.0, 0.1667, 0.5336], ["Si", 0.1667, 0.5, 0.492], ["Si", 0.3333, 0.8333, 0.492], ["Si", 0.1667, 1.0, 0.492], ["Si", 0.3333, 0.3333, 0.492], ["Si", 0.5, 0.6667, 0.492], ["Si", 0.5, 0.1667, 0.492], ["Si", 0.6667, 0.5, 0.492], ["Si", 0.8333, 0.8333, 0.492], ["Si", 0.6667, 1.0, 0.492], ["Si", 0.8333, 0.3333, 0.492], ["Si", 0.0, 0.6667, 0.492], ["Si", 0.0, 0.1667, 0.492], ["C", 0.1667, 0.6667, 0.4781], ["C", 0.3333, 0.0, 0.4781], ["C", 0.1667, 0.1667, 0.4781], ["C", 0.3333, 0.5, 0.4781], ["C", 0.5, 0.8333, 0.4781], ["C", 0.5, 0.3333, 0.4781], ["C", 0.6667, 0.6667, 0.4781], ["C", 0.8333, 0.0, 0.4781], ["C", 0.6667, 0.1667, 0.4781], ["C", 0.8333, 0.5, 0.4781], ["C", 0.0, 0.8333, 0.4781], ["C", 0.0, 0.3333, 0.4781], ["Si", 0.1667, 0.6667, 0.4366], ["Si", 0.3333, 0.0, 0.4366], ["Si", 0.1667, 0.1667, 0.4366], ["Si", 0.3333, 0.5, 0.4366], ["Si", 0.5, 0.8333, 0.4366], ["Si", 0.5, 0.3333, 0.4366], ["Si", 0.6667, 0.6667, 0.4366], ["Si", 0.8333, 0.0, 0.4366], ["Si", 0.6667, 0.1667, 0.4366], ["Si", 0.8333, 0.5, 0.4366], ["Si", 0.0, 0.8333, 0.4366], ["Si", 0.0, 0.3333, 0.4366], ["C", 1.0, 0.5, 0.4229], ["C", 0.1667, 0.8333, 0.4229], ["C", 0.0, 0.0, 0.4229], ["C", 0.1667, 0.3333, 0.4229], ["C", 0.3333, 0.6667, 0.4229], ["C", 0.3333, 0.1667, 0.4229], ["C", 0.5, 0.5, 0.4229], ["C", 0.6667, 0.8333, 0.4229], ["C", 0.5, 1.0, 0.4229], ["C", 0.6667, 0.3333, 0.4229], ["C", 0.8333, 0.6667, 0.4229], ["C", 0.8333, 0.1667, 0.4229], ["Si", 1.0, 0.5, 0.3812], ["Si", 0.1667, 0.8333, 0.3812], ["Si", 0.0, 0.0, 0.3812], ["Si", 0.1667, 0.3333, 0.3812], ["Si", 0.3333, 0.6667, 0.3812], ["Si", 0.3333, 0.1667, 0.3812], ["Si", 0.5, 0.5, 0.3812], ["Si", 0.6667, 0.8333, 0.3812], ["Si", 0.5, 1.0, 0.3812], ["Si", 0.6667, 0.3333, 0.3812], ["Si", 0.8333, 0.6667, 0.3812], ["Si", 0.8333, 0.1667, 0.3812], ["C", 0.1667, 0.6667, 0.3674], ["C", 0.3333, 0.0, 0.3674], ["C", 0.1667, 0.1667, 0.3674], ["C", 0.3333, 0.5, 0.3674], ["C", 0.5, 0.8333, 0.3674], ["C", 0.5, 0.3333, 0.3674], ["C", 0.6667, 0.6667, 0.3674], ["C", 0.8333, 0.0, 0.3674], ["C", 0.6667, 0.1667, 0.3674], ["C", 0.8333, 0.5, 0.3674], ["C", 0.0, 0.8333, 0.3674], ["C", 0.0, 0.3333, 0.3674], ["H", 0.1667, 0.6667, 0.3438], ["H", 0.3333, 0.0, 0.3438], ["H", 0.1667, 0.1667, 0.3438], ["H", 0.3333, 0.5, 0.3438], ["H", 0.5, 0.8333, 0.3438], ["H", 0.5, 0.3333, 0.3438], ["H", 0.6667, 0.6667, 0.3438], ["H", 0.8333, 0.0, 0.3438], ["H", 0.6667, 0.1667, 0.3438], ["H", 0.8333, 0.5, 0.3438], ["H", 0.0, 0.8333, 0.3438], ["H", 0.0, 0.3333, 0.3438], ["Si", 0.9961, 0.4964, 0.9982], ["Si", 0.1615, 0.8283, 0.0009], ["Si", 0.9958, 0.9956, 0.0017], ["Si", 0.1646, 0.3296, 0.9999], ["Si", 0.3301, 0.6613, 0.0004], ["Si", 0.3288, 0.1601, 0.9967], ["Si", 0.494, 0.4966, 1.0], ["Si", 0.6643, 0.8262, 0.0005], ["Si", 0.4994, 0.9941, 0.9994], ["Si", 0.6654, 0.3297, 0.9992], ["Si", 0.829, 0.6617, 0.9993], ["Si", 0.832, 0.1639, 0.0001], ["C", 0.1628, 0.662, 0.0134], ["C", 0.3301, 0.996, 0.0132], ["C", 0.1654, 0.1622, 0.0133], ["C", 0.3296, 0.4962, 0.0146], ["C", 0.4977, 0.8274, 0.0139], ["C", 0.4956, 0.3278, 0.0119], ["C", 0.6637, 0.6604, 0.0142], ["C", 0.8295, 0.9963, 0.0142], ["C", 0.6647, 0.1633, 0.0137], ["C", 0.8309, 0.4965, 0.0131], ["C", 0.9954, 0.8281, 0.0141], ["C", 0.9977, 0.3315, 0.0133], ["Si", 0.1658, 0.6655, 0.0551], ["Si", 0.3331, 0.0001, 0.0549], ["Si", 0.1676, 0.1663, 0.055], ["Si", 0.3329, 0.4997, 0.0555], ["Si", 0.4998, 0.8326, 0.0552], ["Si", 0.4987, 0.3318, 0.0544], ["Si", 0.6663, 0.6656, 0.0553], ["Si", 0.8325, 0.9996, 0.0555], ["Si", 0.6665, 0.1663, 0.055], ["Si", 0.8331, 0.4994, 0.0548], ["Si", 0.999, 0.8321, 0.0554], ["Si", 0.9998, 0.3337, 0.0549], ["C", 0.1667, 0.5, 0.0691], ["C", 0.3333, 0.8333, 0.0691], ["C", 0.1667, 1.0, 0.0691], ["C", 0.3333, 0.3333, 0.0691], ["C", 0.5, 0.6667, 0.0691], ["C", 0.5, 0.1667, 0.0691], ["C", 0.6667, 0.5, 0.0691], ["C", 0.8333, 0.8333, 0.0691], ["C", 0.6667, 1.0, 0.0691], ["C", 0.8333, 0.3333, 0.0691], ["C", 0.0, 0.6667, 0.0691], ["C", 0.0, 0.1667, 0.0691], ["Si", 0.1667, 0.5, 0.1108], ["Si", 0.3333, 0.8333, 0.1108], ["Si", 0.1667, 1.0, 0.1108], ["Si", 0.3333, 0.3333, 0.1108], ["Si", 0.5, 0.6667, 0.1108], ["Si", 0.5, 0.1667, 0.1108], ["Si", 0.6667, 0.5, 0.1108], ["Si", 0.8333, 0.8333, 0.1108], ["Si", 0.6667, 1.0, 0.1108], ["Si", 0.8333, 0.3333, 0.1108], ["Si", 0.0, 0.6667, 0.1108], ["Si", 0.0, 0.1667, 0.1108], ["C", 0.1667, 0.6667, 0.1246], ["C", 0.3333, 0.0, 0.1246], ["C", 0.1667, 0.1667, 0.1246], ["C", 0.3333, 0.5, 0.1246], ["C", 0.5, 0.8333, 0.1246], ["C", 0.5, 0.3333, 0.1246], ["C", 0.6667, 0.6667, 0.1246], ["C", 0.8333, 0.0, 0.1246], ["C", 0.6667, 0.1667, 0.1246], ["C", 0.8333, 0.5, 0.1246], ["C", 0.0, 0.8333, 0.1246], ["C", 0.0, 0.3333, 0.1246], ["Si", 0.1667, 0.6667, 0.1661], ["Si", 0.3333, 0.0, 0.1661], ["Si", 0.1667, 0.1667, 0.1661], ["Si", 0.3333, 0.5, 0.1661], ["Si", 0.5, 0.8333, 0.1661], ["Si", 0.5, 0.3333, 0.1661], ["Si", 0.6667, 0.6667, 0.1661], ["Si", 0.8333, 0.0, 0.1661], ["Si", 0.6667, 0.1667, 0.1661], ["Si", 0.8333, 0.5, 0.1661], ["Si", 0.0, 0.8333, 0.1661], ["Si", 0.0, 0.3333, 0.1661], ["C", 1.0, 0.5, 0.1799], ["C", 0.1667, 0.8333, 0.1799], ["C", 0.0, 0.0, 0.1799], ["C", 0.1667, 0.3333, 0.1799], ["C", 0.3333, 0.6667, 0.1799], ["C", 0.3333, 0.1667, 0.1799], ["C", 0.5, 0.5, 0.1799], ["C", 0.6667, 0.8333, 0.1799], ["C", 0.5, 1.0, 0.1799], ["C", 0.6667, 0.3333, 0.1799], ["C", 0.8333, 0.6667, 0.1799], ["C", 0.8333, 0.1667, 0.1799], ["Si", 1.0, 0.5, 0.2215], ["Si", 0.1667, 0.8333, 0.2215], ["Si", 0.0, 0.0, 0.2215], ["Si", 0.1667, 0.3333, 0.2215], ["Si", 0.3333, 0.6667, 0.2215], ["Si", 0.3333, 0.1667, 0.2215], ["Si", 0.5, 0.5, 0.2215], ["Si", 0.6667, 0.8333, 0.2215], ["Si", 0.5, 1.0, 0.2215], ["Si", 0.6667, 0.3333, 0.2215], ["Si", 0.8333, 0.6667, 0.2215], ["Si", 0.8333, 0.1667, 0.2215], ["C", 0.1667, 0.6667, 0.2354], ["C", 0.3333, 0.0, 0.2354], ["C", 0.1667, 0.1667, 0.2354], ["C", 0.3333, 0.5, 0.2354], ["C", 0.5, 0.8333, 0.2354], ["C", 0.5, 0.3333, 0.2354], ["C", 0.6667, 0.6667, 0.2354], ["C", 0.8333, 0.0, 0.2354], ["C", 0.6667, 0.1667, 0.2354], ["C", 0.8333, 0.5, 0.2354], ["C", 0.0, 0.8333, 0.2354], ["C", 0.0, 0.3333, 0.2354], ["H", 0.1667, 0.6667, 0.2589], ["H", 0.3333, 0.0, 0.2589], ["H", 0.1667, 0.1667, 0.2589], ["H", 0.3333, 0.5, 0.2589], ["H", 0.5, 0.8333, 0.2589], ["H", 0.5, 0.3333, 0.2589], ["H", 0.6667, 0.6667, 0.2589], ["H", 0.8333, 0.0, 0.2589], ["H", 0.6667, 0.1667, 0.2589], ["H", 0.8333, 0.5, 0.2589], ["H", 0.0, 0.8333, 0.2589], ["H", 0.0, 0.3333, 0.2589], ["O", 0.4877, 0.8602, 0.8636], ["Sc", 0.009, 0.1733, 0.8863], ["Sn", 0.3031, 0.5176, 0.7786], ["O", 0.2517, 0.4378, 0.6972], ["Sc", 0.8914, 0.3205, 0.9302], ["O", 0.1317, 0.6737, 0.8509], ["O", 0.4839, 0.5055, 0.9644], ["Sc", 0.4745, 0.1708, 0.8263], ["O", 0.342, 0.6771, 0.6377], ["O", 0.5621, 0.2357, 0.7854], ["O", 0.2843, 0.1545, 0.8078], ["O", 0.4936, 0.2905, 0.7084], ["Sc", 0.5705, 0.2057, 0.7379], ["O", 0.1499, 0.8205, 0.9643], ["Sn", 0.6548, 0.6606, 0.6671], ["N", 0.3436, 0.8497, 0.7944], ["O", 0.107, 0.4358, 0.756], ["Sc", 0.8293, 0.817, 0.882], ["O", 0.9497, 0.8232, 0.84], ["O", 0.1622, 0.3323, 0.6384], ["O", 0.8309, 0.9948, 0.8558], ["O", 0.1699, 0.3315, 0.9648], ["Sc", 0.3242, 0.3217, 0.7145], ["Sn", 0.4824, 0.685, 0.8802], ["O", 0.3034, 0.9997, 0.8485], ["N", 0.4601, 0.5124, 0.9064], ["Sn", 0.173, 0.5524, 0.7176], ["Sc", 0.1425, 0.0451, 0.8394], ["O", 0.6684, 0.3321, 0.6403], ["O", 0.311, 0.5219, 0.8566], ["O", 0.8694, 0.0397, 0.6913], ["Sc", 0.8156, 0.9848, 0.9388], ["O", 0.338, 0.0017, 0.6859], ["O", 0.0987, 0.681, 0.7394], ["O", 0.4372, 0.9824, 0.74], ["N", 0.6702, 0.1738, 0.6926], ["Sn", 0.5448, 0.8657, 0.7363], ["O", 0.3672, 0.659, 0.7417], ["O", 0.3016, 0.335, 0.7584], ["O", 0.1441, 0.8246, 0.9113], ["O", 0.9805, 0.4988, 0.6411], ["Sc", 0.0599, 0.2408, 0.6743], ["O", 0.6644, 0.2574, 0.9067], ["O", 0.1878, 0.6975, 0.6887], ["O", 0.8343, 0.6772, 0.6395], ["O", 0.6482, 0.6935, 0.8536], ["O", 0.8358, 0.7586, 0.7381], ["Sc", 0.9621, 0.6429, 0.9314], ["Sc", 0.3788, 0.382, 0.8687], ["O", 0.0457, 0.8562, 0.6941], ["Sc", 0.7262, 0.4316, 0.8791], ["N", 0.495, 0.9827, 0.9623], ["Sc", 0.955, 0.9496, 0.721], ["Sc", 0.9176, 0.2669, 0.7458], ["O", 0.0158, 0.0196, 0.6389], ["O", 0.9871, 0.4975, 0.9616], ["O", 0.9366, 0.4889, 0.9019], ["Sn", 0.1367, 0.9935, 0.9361], ["Sc", 0.3225, 0.8173, 0.9387], ["O", 0.8421, 0.1805, 0.641], ["Sc", 0.7678, 0.369, 0.7929], ["Sc", 0.2219, 0.8871, 0.7236], ["N", 0.326, 0.1473, 0.9567], ["Sc", 0.3485, 0.8291, 0.6629], ["O", 0.8588, 0.2479, 0.7889], ["Sc", 0.498, 0.1865, 0.6701], ["Sc", 0.292, 0.8513, 0.8748], ["O", 0.8508, 0.5352, 0.6937], ["Sc", 0.6347, 0.0608, 0.8805], ["Sn", 0.974, 0.6579, 0.8262], ["O", 0.7904, 0.6266, 0.904], ["O", 0.6735, 0.8164, 0.9648], ["Sn", 0.6951, 0.0139, 0.67], ["O", 0.3452, 0.1689, 0.6387], ["N", 0.2297, 0.8203, 0.7967], ["O", 0.8157, 0.1261, 0.9075], ["O", 0.6642, 0.1544, 0.8416], ["O", 0.6753, 0.8476, 0.6399], ["O", 0.5121, 0.5078, 0.6391], ["Sc", 0.005, 0.6883, 0.6668], ["O", 0.6693, 0.3254, 0.9631], ["O", 0.0135, 0.0919, 0.8104], ["Sn", 0.828, 0.3605, 0.6729], ["O", 0.5295, 0.3337, 0.8559], ["O", 0.895, 0.5961, 0.7869], ["O", 0.0971, 0.3616, 0.9108], ["O", 0.296, 0.6725, 0.9047], ["Sn", 0.5148, 0.1555, 0.9393], ["Sc", 0.1696, 0.0121, 0.6634], ["N", 0.9805, 0.9832, 0.9091], ["O", 0.9885, 0.9898, 0.9658], ["O", 0.1968, 0.1944, 0.8701], ["O", 0.9847, 0.1227, 0.7486], ["O", 0.4362, 0.9945, 0.9063], ["O", 0.6728, 0.8138, 0.9087], ["O", 0.781, 0.369, 0.7473], ["O", 0.8244, 0.6574, 0.9628], ["O", 0.5219, 0.8503, 0.6907], ["O", 0.3233, 0.6573, 0.9641], ["Sc", 0.12, 0.4987, 0.8751], ["O", 0.5174, 0.0103, 0.6393], ["Sn", 0.7562, 0.835, 0.8192], ["Sc", 0.8696, 0.1659, 0.8267], ["Sc", 0.2918, 0.4833, 0.9367], ["O", 0.1515, 0.9973, 0.7482], ["O", 0.8379, 0.1621, 0.964], ["O", 0.1655, 0.1535, 0.6944], ["Sn", 0.1472, 0.1422, 0.7752], ["Sc", 0.8852, 0.6066, 0.7391], ["N", 0.17, 0.8375, 0.6397], ["Sc", 0.6416, 0.6349, 0.9361], ["O", 0.8205, 0.4672, 0.8394], ["O", 0.9969, 0.3085, 0.8549], ["O", 0.9835, 0.3605, 0.7001]]}, "definitions": "The barrier for holes is the channel's valence edge less the insulator's, and that for electrons is the insulator's conduction edge less the channel's. By our own rule, the glass's valence edge passes over one filled level for every 20 anions, which in oxides usually puts it 0.2 to 0.7 eV under the highest, and with nitrogen can put it further. Its conduction edge passes over up to as many empty levels that are spread over fewer than ten atoms.", "notes_on_the_results": {"why_null": "Most of this design's stacks have no gap, so charge can cross their interfaces and pin the line-up. The mean barriers are left null, as are those of each stack with no gap."}, "run_times": ["r²SCAN and HSE06 on the channel's crystal (8 atoms): 8 s on 16 vCPUs (Intel Xeon).", "melt, quench and vibrations of the glass with PET-MAD, 6 runs (103 atoms): 1,236 to 3,499 s each on 4 vCPUs (AMD EPYC, Intel Xeon).", "r²SCAN relaxation of the glass in the DFT code, 6 runs (103 atoms): 141 to 902 s each on 16 vCPUs (AMD EPYC, Intel Xeon).", "levels of the glass in the DFT code, once with HSE06 and twice with dielectric-dependent PBE0, 6 runs (103 atoms): 292 to 436 s each on 16 vCPUs (AMD EPYC, Intel Xeon).", "melt and quench of the insulator on the channel with PET-MAD, 10 runs (282 atoms): 627 to 1,756 s each on 16 vCPUs (AMD EPYC, Intel Xeon).", "r²SCAN relaxation of the stack in the DFT code, 10 runs (378 atoms): 226 to 593 s each on 16 vCPUs (AMD EPYC, Intel Xeon)."]}